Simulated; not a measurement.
{"formula": "Cs2B12Cl12", "space_group": "R-3", "property": "elastic stiffness", "method": {"name": "r²SCAN, from the stresses under strains of about 1% with the atoms relaxed, at 0 K", "program": "dft", "known_error": "In our tests of r²SCAN on semiconductors and insulators without moments, the bulk modulus was typically 6% from the measured one (167 crystals), and the shear modulus 4%, mostly too high (57)."}, "notes": ["The constants are the independent ones, in Voigt's notation, with x along a and y in the plane of a and b.", "The first three moduli are a polycrystal's, as Hill's means of Reuss's and Voigt's bounds, and they give the sound speeds and the Debye temperature. The hydrostatic bulk modulus is a single crystal's, in the limit of zero pressure. The minimum conductivity is Cahill's estimate of what vibrations alone would carry in the same solid fully disordered, at high temperature, and isn't the crystal's.", "An elastically stable crystal can still have unstable vibrations.", "The remaining notes are on the crystal's structure and ground state.", "The gap in r²SCAN is typically 20 to 30% too narrow, by our tests."], "values": {"bulk_modulus_GPa": 6.7, "shear_modulus_GPa": 3.2, "young_modulus_GPa": 8.4, "poisson_ratio": 0.29, "elastically_stable": true, "elastic_constants_GPa": {"C11": 13.4, "C12": 6.5, "C13": 3.9, "C33": 8.2, "C44": 3.3, "C14": -0.9, "C15": -0.5}, "density_g_per_cm3": 2.23, "hydrostatic_bulk_modulus_GPa": 6.4, "bulk_modulus_bounds_GPa": [6.4, 7.1], "shear_modulus_bounds_GPa": [3.1, 3.4], "universal_anisotropy_index": 0.54, "bulk_over_shear_modulus": 2.08, "young_moduli_along_x_y_z_GPa": [9.0, 9.0, 6.7], "linear_compressibilities_along_x_y_z_per_TPa": [32.4, 32.4, 91.1], "longitudinal_sound_speed_km_per_s": 2.23, "transverse_sound_speed_km_per_s": 1.21, "mean_sound_speed_km_per_s": 1.35, "debye_temperature_K": 140, "minimum_lattice_thermal_conductivity_W_per_m_K": 0.31}, "structure": {"cell": {"a": 9.601, "c": 45.964}, "sites": [["Cs", "6c", 0, 0, 0.1266], ["Cs", "6c", 0, 0, 0.2902], ["B", "18f", 0.0214, 0.1166, 0.5294], ["B", "18f", 0.0301, 0.911, 0.9707], ["B", "18f", 0.0349, 0.1876, 0.493], ["B", "18f", 0.0484, 0.8556, 0.007], ["Cl", "18f", 0.0188, 0.7383, 0.1818], ["Cl", "18f", 0.0359, 0.2715, 0.6518], ["Cl", "18f", 0.0436, 0.2409, 0.5601], ["Cl", "18f", 0.0619, 0.8169, 0.9397]], "relaxed_in": "r²SCAN", "starting_structure": "a calculated one from the Materials Project"}, "ground_state": {"method": "r²SCAN", "program": "dft", "energy_above_hull_meV_per_atom": 0, "magnetic_order": "none"}, "run_times": {"this_property": ["r²SCAN relaxation in a fixed cell for the elastic constants, 5 runs (52 atoms, 25 k-points): from 14 s (1 step) to 57 s (5 steps) on 16 vCPUs (AMD EPYC), summing to 3.5 min."]}}